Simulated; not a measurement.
{"formula": "Rb2TlInBr4", "space_group": "P2/m", "property": "band gap", "method": {"name": "HSE06, without phonons or spin–orbit coupling, but for the values that name the coupling", "program": "dft", "known_error": "In our tests on 150 semiconductors to which it gave 1 to 4 eV, HSE06 missed the measured gap by 0.3 eV on average, and was up to about 1 eV too narrow in ionic ones."}, "notes": ["The change that spin–orbit coupling makes to the gap is from HSE06 made self-consistent with it.", "In our tests on five halides of Tl or Pb, HSE06's gap with the coupling was 0.4 to 1.0 eV narrower than the measured one.", "Coordinates of k are in the reciprocal axes of the conventional cell."], "values": {"band_gap_eV": 3.43, "gap_type": "indirect", "valence_top_at": "zone-boundary point k = (0.5, 0.5, 0)", "conduction_bottom_at": "zone-boundary point k = (0.5, 0, 0)", "least_direct_gap_eV": 3.5, "least_direct_gap_at": "zone-boundary point k = (0.5, 0, 0)", "band_gap_with_spin_orbit_eV": 3.33, "least_direct_gap_with_spin_orbit_eV": 3.39}, "structure": {"cell": {"a": 8.218, "b": 4.759, "c": 8.238, "beta": 109.54}, "sites": [["Rb", "1a", 0, 0, 0], ["Rb", "1f", 0, 0.5, 0.5], ["Tl", "1e", 0.5, 0.5, 0], ["In", "1g", 0.5, 0, 0.5], ["Br", "2m", 0.2574, 0, 0.7518], ["Br", "2n", 0.2579, 0.5, 0.2533]], "relaxed_in": "r²SCAN+rVV10", "starting_structure": "a calculated one from the Alexandria database"}, "ground_state": {"method": "r²SCAN+rVV10", "program": "dft", "energy_above_hull_meV_per_atom": 42, "band_gap_eV": 2.92, "band_gap_with_spin_orbit_eV": 2.81, "magnetic_order": "none"}, "run_times": {"this_property": ["HSE06 single point with band energies, 2 runs (8 atoms): 16 s (12 k-points, bands at 1 k-point) and 28 s (45 k-points, bands at 8 k-points) on 16 vCPUs (Intel Xeon).", "HSE06+SOC single point with band energies (8 atoms, 12 k-points, bands at 1 k-point): 54 s on 16 vCPUs (Intel Xeon).", "Together these used 26 vCPU-minutes."]}}